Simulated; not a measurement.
{"formula": "Ba2SrBi2", "space_group": "Ibam", "property": "band gap", "method": {"name": "HSE06, without phonons or spin–orbit coupling, but for the values that name the coupling", "program": "dft", "known_error": "In our tests on 56 compounds of Tl, Pb or Bi, HSE06 without spin–orbit coupling missed the measured gap by 0.5 eV on average, and was usually too wide."}, "notes": ["The change that spin–orbit coupling makes to the gap is from HSE06 made self-consistent with it.", "The gap with the coupling is the one to compare with measurement.", "In our tests on 16 gaps under 4 eV, HSE06 with the coupling was 0.2 eV narrower than measured on average, and it can be 1 eV narrower in an ionic crystal.", "Coordinates of k are in the reciprocal axes of the conventional cell.", "The remaining notes are on the crystal's structure and ground state.", "The ground state's two gaps alone don't show whether spin–orbit coupling has inverted the bands."], "caution": "Some of these results are doubtful; see the notes after them.", "structure": {"cell": {"a": 8.938, "b": 13.833, "c": 7.432}, "sites": [["Ba", "8j", 0.1425, 0.3555, 0], ["Sr", "4a", 0, 0, 0.25], ["Bi", "8j", 0.2474, 0.6133, 0]], "relaxed_in": "r²SCAN+rVV10", "starting_structure": "a calculated one from the Alexandria database"}, "values": {"band_gap_eV": 0.79, "gap_type": "indirect", "valence_top_at": "zone-boundary point k = (0, 1, 0)", "conduction_bottom_at": "Γ", "least_direct_gap_eV": 1.12, "least_direct_gap_at": "zone-boundary point k = (0, 1, 0)", "band_gap_with_spin_orbit_eV": 0.34, "least_direct_gap_with_spin_orbit_eV": 0.66}, "ground_state": {"method": "r²SCAN+rVV10", "program": "dft", "energy_above_hull_meV_per_atom": 62, "band_gap_eV": 0.71, "band_gap_with_spin_orbit_eV": 0.35, "magnetic_order": "none"}, "notes_on_the_results": {"notes": ["In so narrow a gap the coupling may have inverted the bands, which this calculation doesn't check.", "The remaining notes are on the crystal's structure and ground state.", "Another structure of this formula, one from Alexandria in space group Cmc2_1, lies 27 meV per atom below the crystal."]}, "run_times": {"this_property": ["HSE06 single point, 2 runs (10 atoms): 13 s (16 k-points) and 18 s (32 k-points) on 16 vCPUs.", "HSE06 single point with band energies (10 atoms, 3×3×3 k-mesh, bands at 1 k-point): 9 s on 16 vCPUs (AMD EPYC).", "HSE06+SOC single point with band energies (10 atoms, 3×3×3 k-mesh, bands at 1 k-point): 75 s on 32 vCPUs (Intel Xeon).", "Together these used 51 vCPU-minutes."]}}